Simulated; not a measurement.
{"fragment": "SiH4", "formula": "SiH4", "covered_by": "CH2CHCH2*, 6 in the cell, or 5.2 a nm²", "face": "NiSi₂(111)", "about": "Part of a network of reactions for the thermal atomic layer deposition of NiSi2 on itself. The slab was cut from the crystal at rev-vdW-DF2's lattice (a = 5.437 Å), and is 10.9 Å thick, with its lowest 50% of atoms held and Si outermost. In rev-vdW-DF2 it had the lowest surface energy of 18 endings of 9 low-index faces that aren't polar, each in its smallest cell, at chemical potentials midway between those of the film's equilibria with its two neighbouring solids. In rev-vdW-DF2's tests of this slab with Cl, CO and an adatom, a finer k-mesh than the energies' moved an energy of adsorption by up to 0.02 eV (2.5%), a wider cell (where the site was the same) by 0.009 eV (1.1%), and more held layers by 0.01 eV (1.2%), where the percentages are of those energies' mean size.", "method": "Plane-wave PAW DFT in our DFT code. rev-vdW-DF2 made the structures and vibrations, from starts that learned potentials proposed, and r²SCAN+rVV10, optB88-vdW and RPBE are single points on those structures. optB88-vdW is close kin to rev-vdW-DF2, so their agreement shows little. RPBE has no dispersion, so it binds large fragments too weakly, to the slab and to each other. A star marks what is adsorbed. Energies are electronic, with no zero-point energy unless they say so. PET-MAD ran with D3 dispersion. The slab is Ni36Si72, with its lowest 54 atoms held, in a cell of 1.15 nm² by 32.5 Å, with a dipole correction. Its k-mesh is 2×2 shifted for structures and 3×3 shifted for energies, which are extrapolated from a Gaussian smearing of 0.2 eV. Each energy had a search for lower electronic states. rev-vdW-DF2's also tested for a magnet, and the other methods have spin only where it found one. In a bond or a structure the slab's atoms are marked (s) and the layer's (l), and z is from the slab's highest atom under the layer alone. Atoms count as bonded within 1.22 times the sum of their covalent radii plus 0.1 Å, and hollows of different stacking aren't told apart. Wavenumbers are with the slab held still, so by the reduced mass the stretch of a bond to one of its atoms is too low, by up to about half where that atom is much the lighter. The layer is held still too, so the stretch of a heavy atom's bond to one of its light atoms can be several times too low. The layer's copies are spectators, and whatever the equation names is added to them. Every structure has that same count, which stay whole on the slab but are arranged anew, and its energy is taken against the layer alone, as its own search arranged it, which needn't be the lowest way. What is added can squeeze the spectators into the rest of a small cell, which can cost more than on a wide face at this coverage. Only a metal atom that is added, bare or in a complex, may bond to spectators, and not if one of its ligands is their like. Any other bond to one counts as another species, and so as another step. Whether such a layer would form, or last at a process's temperature, isn't tested here.", "the_layer_alone_in_rev-vdW-DF2": {"copies_by_their_bonds": {"C to 1 Si": 4, "C to 1 Si (×3)": 2}, "it_rebuilds_the_face": "It moves atoms of the slab by up to about 0.9 Å."}, "known_errors": ["Against 9 binding energies of H, O and small molecules on Ru, Rh and Ir, derived from measurements, the mean absolute error was 0.33 eV (29% of the mean size) in rev-vdW-DF2, 0.49 (43%) in r²SCAN+rVV10, 0.33 (29%) in optB88-vdW and 0.29 (25%) in RPBE. In rev-vdW-DF2, all of them were too strong. RPBE's error is mostly that of NH₃ and two alkanes, which it binds too weakly or not at all. In rev-vdW-DF2, 7 differences between them of over 0.2 eV (0.61 on average) were 25% off, and 100% had the right sign. So rev-vdW-DF2 missed our pass mark (0.2 eV and 25%, with differences under 50% off and 85% right in sign). Trends between faces are barely tested. No measured case had a halogen, a precursor or a large ligand, or was on Mo or a compound.", "That check is of clean faces. Among spectators only two values were checked, water's binding among O on Ru and CO's barrier to burning among O on Rh (with 0.44 of a layer, against the measured 0.5), and the mean absolute error was 0.18 eV (20% of the mean size) in rev-vdW-DF2, 0.33 (37%) in r²SCAN+rVV10, 0.18 (21%) in optB88-vdW and 0.27 (30%) in RPBE. These are too few for a pass.", "A lower arrangement may exist. A fragment that is no step's reactant has seldom had such a start.", "Of 161 random states and tops on covered faces, a search twice as long from another seed found one lower by over 0.1 eV for 29 (18%), by 1.12 eV at most, and only a higher one for 25. It found one for 1 of the 2 that had none.", "In 14 random cases with no spin in the narrower cells, VASP's r²SCAN+rVV10 gave the saddles' heights over their two ends within 0.008 eV of this program's on average (1.0% of their mean size), and 0.04 eV at worst."], "search": "The learned potential PET-MAD relaxed 112 starts, and then 64 changes to the lowest. The starts brought the free molecule down onto the layer or into a hole in it, or took its poses from the clean face, so a lower form may lie behind a barrier. Some were set aside, as two spectators came within bonding distance (1 start); one of the slab's atoms left its site (1 start). Another learned potential relaxed the lowest again. DFT relaxed 6 of the proposed structures.", "reaction": "SiH4(g) → SiH4*", "its_energy_eV": {"covered": {"rev-vdW-DF2": -0.24, "r²SCAN+rVV10": -0.23, "optB88-vdW": -0.33, "RPBE": 0.11, "range": "0.44 eV, 193% of their mean size (0.10 eV without RPBE)", "signs": "differ, but only by RPBE's"}, "clean": {"rev-vdW-DF2": -0.21, "r²SCAN+rVV10": -0.2, "optB88-vdW": -0.26, "RPBE": 0.09}}, "rise_from_the_clean_face_eV": {"rev-vdW-DF2": -0.04, "r²SCAN+rVV10": -0.03, "optB88-vdW": -0.07, "RPBE": 0.02, "range": "0.09 eV, of values near zero (0.04 eV without RPBE)", "signs": "too near zero to tell"}, "in_rev-vdW-DF2": {"bonded": "it lies clear of the slab", "bonded_on_the_clean_face": "no bond to the slab", "bonds_to_the_slab_Å": "none, and the nearest contact is 4.48 Å", "own_bonds_Å": {"Si1–H2": 1.49, "Si1–H3": 1.49, "Si1–H4": 1.49, "Si1–H5": 1.49}, "bader_charge_e": 0.01, "bader_charges_e": {"Si1": 2.62, "H2": -0.65, "H3": -0.66, "H4": -0.65, "H5": -0.66}, "work_function_eV": {"the_layer_alone": 3.99, "with_it": 3.98}, "wavenumbers_cm-1": "39 44 63 79 109 119 877 878 880 945 945 2163 2173 2180 2181", "to_the_nearest_spectators_Å": ["H2–H(l) 2.48", "H4–H(l) 2.74", "H4–H(l) 2.77"], "structure_Å": "Si1 0.00 0.00 4.61; H2 -1.15 0.21 3.68; H3 -0.51 -0.18 6.00; H4 0.91 1.18 4.56; H5 0.75 -1.22 4.19; H(l) -2.30 1.33 1.80; H(l) 0.23 3.80 4.10; H(l) 2.51 3.32 3.82"}, "notes_on_the_results": {"doubts": ["SiH4*, with the layer, moves an atom of the slab by about 0.93 Å, so it doesn't simply lie on the face as that was cut."]}, "run_times": ["a search for a fragment's layers with the learned potential PET-MAD (196 atoms): 9,263 s on 16 vCPUs (AMD EPYC).", "anneals by molecular dynamics, and relaxations with a learned potential, and not DFT (156 atoms): 119 s on one shared H100.", "relaxations with a learned potential, and not DFT, 2 runs (156 to 161 atoms): 1 to 2 s each on one shared H100.", "rev-vdW-DF2 relaxation of a slab in our DFT code, 10 runs (156 to 161 atoms): 159 to 388 s each on 16 vCPUs (AMD EPYC).", "rev-vdW-DF2 single point on a slab in our DFT code, with a search for lower electronic states, 4 runs (156 to 161 atoms): 42 to 909 s each on 16 vCPUs (AMD EPYC, Intel Xeon).", "a search for a fragment's poses with the learned potential PET-MAD (113 atoms): 165 s on 16 vCPUs (AMD EPYC).", "a search for a fragment's poses among spectators with the learned potential PET-MAD (161 atoms): 2,638 s on 16 vCPUs (Intel Xeon).", "r²SCAN+rVV10 single point on a slab in our DFT code, with a search for lower electronic states, 2 runs (156 to 161 atoms): 196 to 789 s each on 16 vCPUs (AMD EPYC, Intel Xeon).", "optB88-vdW single point on a slab in our DFT code, with a search for lower electronic states, 2 runs (156 to 161 atoms): 98 to 112 s each on 16 vCPUs (AMD EPYC, Intel Xeon).", "RPBE single point on a slab in our DFT code, with a search for lower electronic states, 2 runs (156 to 161 atoms): 71 to 101 s each on 16 vCPUs (AMD EPYC, Intel Xeon).", "rev-vdW-DF2 force constants of an adsorbate by finite differences in our DFT code (161 atoms): 832 s on 16 vCPUs (Intel Xeon)."]}